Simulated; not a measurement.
{"formula": "K3Nb3O6(BO3)2", "space_group": "P31m", "property": "surface energy and band edges", "of": {"face": "(0 0 0 1)", "terminations": ["K3O3, with 3 Nb at 1.87 Å beneath it as cut", "O9B2, with 3 Nb at 0.14 Å beneath it as cut"]}, "method": {"name": "r²SCAN on a slab", "program": "dft"}, "notes": ["The cut breaks 22.4 K–O (2.76 to 3.11 Å) and 4.5 Nb–O (2.12 Å) bonds per nm², for the two new faces together.", "The slab's two sides differ, so its energy and stress are their means, and any pair of numbers is in the order of the terminations.", "The slab is bare and stoichiometric. A learned potential (PET-OMat) chose its cut.", "The remaining notes are on the crystal's structure and ground state.", "The gap in r²SCAN is typically 20 to 30% too narrow, by our tests."], "caution": "Some of these results are doubtful; see the notes after them.", "values": {"mean_surface_energy_J_per_m2": null, "ionisation_energy_eV": null, "electron_affinity_eV": null}, "structure": {"cell": {"a": 8.802, "c": 3.954}, "sites": [["K", "3c", 0.4039, 0, 0], ["Nb", "3c", 0.7538, 0, 0.4809], ["B", "2b", "1/3", "2/3", 0.5172], ["O", "3c", 0.1796, 0, 0.5126], ["O", "3c", 0.7379, 0, 0.0157], ["O", "6d", 0.1879, 0.6847, 0.5177]], "relaxed_in": "r²SCAN", "starting_structure": "a calculated one from the Materials Project", "slab": {"atoms": 100, "thickness_A": 19.8, "surface_cell": {"a": 8.8, "b": 8.8, "gamma": 120.0}}}, "ground_state": {"method": "r²SCAN", "program": "dft", "energy_above_hull_meV_per_atom": 0, "magnetic_order": "none"}, "notes_on_the_results": {"notes": ["As cut, the slab has an electric field inside, from a polar cut or from charge that passes between its sides, and it wasn't relaxed. Another termination of this face needn't have one. Such a field tilts a slab's levels, and makes its energy depend on its thickness. So its figures are unreliable, and none is given as a value."], "on_the_method": {"known_error": "None applies, since it gives no value."}}, "run_times": {"this_property": ["The learned potential PET-OMat, first guess at the structure, which DFT may not use (20 atoms): 10 s on 4 vCPUs (AMD EPYC).", "The learned potential PET-OMat, screening and relaxations of candidate slabs (at most 128 atoms, 11 faces): 14 min on 16 vCPUs (AMD EPYC).", "r²SCAN single point, 3 runs: from 18 s (20 atoms, 833 k-points) to 87 s (100 atoms, 49 k-points, cell with vacuum) on 16 vCPUs (AMD EPYC), summing to 2.2 min.", "r²SCAN single point (20 atoms, 63 k-points): 15 s on 4 vCPUs (Intel Xeon).", "r²SCAN single point with band energies (20 atoms, 54 k-points, bands at 1 k-point): 31 s on 4 vCPUs (Intel Xeon).", "HSE06 single point with band energies (20 atoms, 54 k-points, bands at 1 k-point): 27 s on 16 vCPUs (AMD EPYC).", "Together these used 4.6 vCPU-hours."]}}